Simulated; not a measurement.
{"formula": "LiSrLa3MnO8", "space_group": "Amm2", "property": "effective masses", "method": {"name": "r²SCAN+U without spin–orbit coupling or phonons, as the bare bands' conductivity masses, averaged over each edge's carriers at 300 K", "program": "The DFT code and BoltzTraP2 26.3.1"}, "notes": ["A carrier's mass is the harmonic mean over directions.", "The distance to the next band is the least at one k-point, among the states within 0.1 eV of the edge.", "The masses are averaged over magnetic domains.", "The moments are held in their order, which a real crystal may have lost at 300 K. Another order, even of nearly the same energy, can halve or double a heavy mass.", "These masses can depend strongly on the U, and with the same U two codes differed by a quarter in one of our tests. Real carriers in such a crystal may hop as small polarons, which are left out.", "The remaining notes are on the crystal's structure and ground state.", "In our tests on oxides, the gap in r²SCAN with a U missed measured ones by 0.5 eV on average, and was about as often too wide as too narrow.", "r²SCAN+U can choose the wrong magnetic order, or give one to a crystal that really has none."], "caution": "Some of these results are doubtful; see the notes after them.", "values": {"electron_mass_mₑ": 5.5, "electron_masses_by_direction_mₑ": {"along c": 3.5, "along b": 7.3, "along a": 8.2}, "electron_density_of_states_mass_mₑ": 4.2, "effective_density_of_conduction_states_at_300_K_per_cm3": 2.2e+20, "distance_to_the_next_conduction_band_of_its_spin_eV": 0.76, "hole_mass_mₑ": 3.0, "hole_masses_by_direction_mₑ": {"along c": 1.7, "along b": 4.2, "along a": 5.8}, "hole_density_of_states_mass_mₑ": 3.0, "effective_density_of_valence_states_at_300_K_per_cm3": 1.3e+20, "distance_to_the_next_valence_band_of_its_spin_eV": 0.1}, "structure": {"cell": {"a": 5.389, "b": 5.373, "c": 12.629}, "sites": [["Li", "2a", 0, 0, 0], ["Sr", "2b", 0.5, 0, 0.1306], ["La", "2a", 0, 0, 0.3502], ["La", "2a", 0, 0, 0.6263], ["La", "2b", 0.5, 0, 0.8563], ["Mn", "2b", 0.5, 0, 0.4903], ["O", "2a", 0, 0, 0.1697], ["O", "2a", 0, 0, 0.8071], ["O", "2b", 0.5, 0, 0.3326], ["O", "2b", 0.5, 0, 0.6507], ["O", "8f", 0.257, 0.2443, 0.4868]], "relaxed_in": "r²SCAN+U (U = 1.7 eV on Mn)", "starting_structure": "a calculated one from the Materials Project"}, "ground_state": {"method": "r²SCAN+U", "program": "dft", "energy_above_hull_meV_per_atom": 5, "magnetic_order": "antiferromagnetic"}, "notes_on_the_results": {"notes": ["The magnetic cell is twice as large as the crystal's primitive cell. That folds the bands, so the next band can be the same one, brought from another wavevector.", "The remaining notes are on the crystal's structure and ground state.", "The crystal lies 5 meV per atom above another structure of this formula, one from the Materials Project in space group Cmcm."], "on_the_method": {"known_error": "We have no test on magnets or on bands as narrow as its electrons' and holes', whose masses depend strongly on the functional and the U, and whose real carriers often hop as small polarons."}}, "run_times": {"this_property": ["r²SCAN+U single point with band energies, 5 runs (28 atoms, 150 k-points, spin-polarised): from 69 s (bands at 47 k-points) to 7.2 min (bands at 320 k-points) on 16 vCPUs, summing to 21 min.", "BoltzTraP2, band interpolation and Boltzmann transport (28 atoms, 14 bands, 432 irreducible k-points): 7 s on 4 vCPUs (AMD EPYC).", "Together these used 5.7 vCPU-hours."]}}